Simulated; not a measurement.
{"kind": "the pinning of a ferroelectric domain wall by a point defect", "material": "ZnO", "phase": "wurtzite (P6₃mc), whose non-polar parent has flat hexagonal layers. That phase is assumed, and needn't be the stable one, nor switch in practice", "condition": "on its own relaxed lattice", "wall": "180° wall on (10-10), the zigzag inversion boundary IDB*", "defect": "Mg in place of Zn, neutral", "site": "at (0.333, 0.667, 0) of the non-polar parent's cell", "method": "Plane-wave PAW DFT at 0 K, with no applied field and no zero-point energy, in our DFT code, whose builds are named with the runs below. The main method is r²SCAN+rVV10, on whose forces the structures were relaxed. The periodic cell has 216 sites and two walls, and is 25 Å long. Its vectors are held at the clean cell's, midway through a step. The defect repeats every 9.7 Å along the wall, one to 101 Å², and every energy is for that area. One wall was put at 4 places, 2.8 Å apart. At each, the defect began on its own site, wherever the switching had carried that, and its diffusion wasn't searched. Deep in a domain the defect lies 7.5 Å or more from either wall. Each time DFT relaxed it, the learned potential PET-MAD then relaxed 11 shaken copies, and DFT tried the lowest other forms that it found, and those from the wall's other places, if any. A wall's stated distance leaves out any slide or lean of under a fifth of a step. At its lowest place, the host's moves and any empty site count from a clean cell whose wall lies only about there, which can shift them by 0.1 Å or more. A climbing elastic band joins each place to the next. It began on the clean wall's path, and on another too where PET-MAD found a lower one from other orders of the moving rows. The wall was held flat, so that all the rows of atoms in one plane reverse together, and PET-MAD proposed the band's steps. A wall that moves row by row meets lower barriers. The values in r²SCAN, PBEsol, LDA and HSE06 are single points on the main method's structures, stretched to each one's own lattice, which tend to agree better than separate relaxations would. Our DFT code's energies are on a shifted 2×2×1 k-mesh, at a cutoff of 540 eV (510 in HSE06). Its search for lower electronic states was on for each of those points, which were closed shells, without spin.", "numerical_checks": "For 55 cases in AlN, GaN and ZnO, a cell of 1.5 or 2 times the area, with longer columns, changed 54 bindings by 0.012 eV on average (7% of their mean size, and 0.15 eV at most, though some under 0.04 eV rose by half or more), and one by 0.22 eV, or 46% (GaN's N vacancy with a charge of +3, which took another form in the wider cell). But the barrier through the defect, less the clean wall's, fell in 46 of the 47 that have one, on average by about 100% of its mean size, and in nine enough to change its sign. For three defects in PbTiO₃, at 2.25 times the area, those two changes were 27% and 87%. For six at HfO₂'s Pbca wall, at twice the area, they were 7% and 104%, and for a charged vacancy the second changed sign. At another of HfO₂'s (010) walls three bindings fell by 8 to 38%, most for a charged vacancy that had held the wall partway through a step. So barriers, and such bindings, hold only for the cell that is named. Other walls of fluorites, and the niobates, hadn't been compared so. In 16 cases VASP's bindings on the same structures differed by 4% on average. Three times as many shaken copies changed none of 15 defects in AlN, HfO₂ and PbTiO₃ by over 1 meV, but shakes can miss a lower form altogether. Only fluorites can have had such starts, and the method says if they did. ", "series": ["The 180° wall on (10-10), the zigzag inversion boundary IDB*, in ZnO, on its own relaxed lattice, with a defect at (0.333, 0.667, 0) of the non-polar parent's cell, in a supercell of 216 sites, changing the defect"], "lab_check": "No measured barrier or binding energy was found, nor any directly measured wall energy, so those are unchecked. The main method met five of six marks on walls' structure and gap, which were set beforehand. At GaN's (10-10) wall one domain's Ga layers lie 7.5 pm along c from the other's N layers, against a measured 8 ± 1 (7% less), and the wall expands by 4.7 pm, against 0 ± 4, which is the miss (1.7% of the planes' spacing; Labat et al., doi:10.1021/acsnano.5b03857). That plane is lower than (11-20), as is seen. The gap there is unchanged within 0.4%, where luminescence suggests a fall of 0.55% (arXiv:1607.04036). That met its mark only barely, so small changes of a gap shouldn't be trusted. In GaN with 31% Sc, the steps between facing columns are 2% larger for the metals, and 15% smaller for N, than those imaged in a film that its authors modelled at that share (arXiv:2312.08645).", "frame": "The wall lies in the xy plane, with the domain A above it and B below, and a step moves it upwards, so that B grows. From the non-polar parent, A's cations are shifted against its anions towards +x, and B's towards −x, and at a 90° wall both towards +z as well. A row is a line of atoms along x.", "meanings": "The binding energy is how far the lowest of the wall's places lies below the defect deep in the domain that it prefers. It's about zero or negative for a defect that repels the wall. The highest climb is the largest rise from any place to a later one as the wall passes, where steps beyond those calculated are taken to have the clean barrier.", "binding_energy_eV": {"r²SCAN+rVV10": 0.019, "r²SCAN": 0.017, "PBEsol": 0.014, "LDA": 0.013, "HSE06": 0.015}, "energy_deep_in_B_less_that_deep_in_A_eV": {"r²SCAN+rVV10": 0.0, "r²SCAN": 0.0, "PBEsol": 0.0, "LDA": 0.0, "HSE06": 0.0}, "clean_wall's_barrier_eV": {"r²SCAN+rVV10": 1.5, "r²SCAN": 1.477, "PBEsol": 1.46, "LDA": 1.59, "HSE06": 1.474}, "barrier_of_the_step_through_the_defect_upwards_and_downwards_eV": {"r²SCAN+rVV10": [1.515, 1.527], "r²SCAN": [1.492, 1.505], "PBEsol": [1.476, 1.482], "LDA": [1.607, 1.608], "HSE06": [1.487, 1.496]}, "highest_climb_to_pass_the_defect_upwards_and_downwards_eV": {"r²SCAN+rVV10": [1.518, 1.527], "r²SCAN": [1.495, 1.505], "PBEsol": [1.476, 1.482], "LDA": [1.607, 1.608], "HSE06": [1.489, 1.496]}, "agreement": "Every method puts the defect's binding energy to the wall within 0.02 of zero. The methods agree on the sign of the barrier of the step through the defect, as the mean of its two directions, less the clean wall's, and span 19% of the largest value. The methods agree on the sign of the highest climb to pass the defect, in the harder direction, less the clean wall's barrier, and span 37% of the largest value.", "as_the_wall_passes": {"states": ["defect deep in A", "wall 3.7 Å below the defect", "top of band 1", "wall 0.9 Å below the defect", "top of band 2", "wall 1.9 Å above the defect", "top of band 3", "wall 4.7 Å above the defect", "defect deep in B"], "energies_eV": {"r²SCAN+rVV10": [0.0, -0.002, 1.48, -0.007, 1.508, -0.019, 1.494, 0.0, 0.0], "r²SCAN": [0.0, -0.001, 1.459, -0.005, 1.487, -0.018, 1.472, 0.0, 0.0], "PBEsol": [0.0, -0.001, 1.443, -0.007, 1.469, -0.014, 1.455, 0.0, 0.0], "LDA": [0.0, -0.001, 1.572, -0.012, 1.594, -0.013, 1.585, 0.0, 0.0], "HSE06": [0.0, -0.001, 1.459, -0.006, 1.481, -0.015, 1.469, 0.0, 0.0]}}, "in_r²SCAN+rVV10": {"clean_wall_energy_mJ_per_m2": 185, "single_domain": {"lattice_Å": {"a": 3.226, "c": 5.195}, "change_of_polarisation_as_the_wall_passes_by_Berry_phases_µC_per_cm2": 170.3}, "deep_in_A": {"Mg in place of Zn": {"distances_to_the_nearest_counter_ions_Å": [1.95, 1.96, 1.96, 1.96, 3.2], "Bader_charge": 1.74}, "furthest_move_of_a_host_atom": "O, by 0.02 Å"}, "deep_in_B": {"Mg in place of Zn": {"distances_to_the_nearest_counter_ions_Å": [1.95, 1.96, 1.96, 1.96, 3.2], "Bader_charge": 1.74}, "furthest_move_of_a_host_atom": "O, by 0.02 Å"}, "at_the_lowest_of_the_wall's_places": {"Mg in place of Zn": {"distances_to_the_nearest_counter_ions_Å": [1.94, 1.94, 1.96, 1.96, 3.2], "Bader_charge": 1.74}, "furthest_move_of_a_host_atom": "O, by 0.02 Å"}}, "from_the_last_filled_level_to_the_first_empty_one_on_the_k-mesh_deep_in_A_deep_in_B_and_at_the_lowest_place_eV": {"r²SCAN+rVV10": [2.02, 2.02, 2.02], "HSE06": [3.26, 3.26, 3.26], "with_the_walls_and_no_defect": {"r²SCAN+rVV10": 2.0, "HSE06": 3.25}}, "structure_in_r²SCAN+rVV10": {"about": "The atoms within 3.9 Å of the defect at the lowest of the wall's places, in Å from it.", "atoms": ["Mg 0.000 0.000 0.000", "O 0.597 -1.606 0.910", "O 0.597 1.606 0.910", "O 0.608 0.000 -1.864", "O -1.961 0.000 -0.018", "Zn -2.579 1.607 0.890", "Zn -2.580 -1.608 0.890", "Zn 2.577 0.000 -1.892", "O 3.204 0.001 -0.020", "Zn 2.622 -1.619 0.897", "Zn 2.623 1.620 0.898", "Zn -2.617 0.000 -1.876", "Zn 0.001 3.224 0.009", "Zn 0.001 -3.224 0.008", "Zn -0.008 1.609 -2.805", "Zn -0.008 -1.609 -2.805", "Zn 0.642 1.618 2.870", "Zn 0.642 -1.618 2.871", "O 0.611 3.224 -1.870", "O 0.611 -3.224 -1.871", "O -1.977 -3.224 -0.017", "O -1.977 3.224 -0.017", "O 0.049 0.000 3.782", "O -1.984 1.611 -2.805", "O -1.984 -1.611 -2.806"]}, "run_times": ["r²SCAN+rVV10 relaxation of the unit cell in our DFT code, with starts or steps proposed by the learned potential PET-MAD, and its Berry phases (4 atoms): 22 s on 8 vCPUs (AMD EPYC).", "r²SCAN+rVV10 relaxations and elastic bands of a clean wall in our DFT code, with starts or steps proposed by the learned potential PET-MAD (36 atoms): 310 s on 8 vCPUs (AMD EPYC).", "r²SCAN+rVV10 single points in our DFT code, with a search for lower electronic states (36 atoms): 49 s on 8 vCPUs (AMD EPYC).", "r²SCAN+rVV10 relaxations and elastic bands of the clean wall in the defect's cell, in our DFT code, with starts or steps proposed by the learned potential PET-MAD (216 atoms): 1,826 s on 32 vCPUs (AMD EPYC).", "r²SCAN+rVV10 relaxations of the defect with the wall at one place, in our DFT code, with starts or steps proposed by the learned potential PET-MAD, 6 runs (216 atoms): 121 to 217 s each on 16 vCPUs (AMD EPYC).", "r²SCAN+rVV10 relaxations in our DFT code, where the defect's forms at the wall's places differed, from each other's: 5 s on 16 vCPUs (AMD EPYC).", "r²SCAN+rVV10 elastic bands of one step of the wall, in our DFT code, with starts or steps proposed by the learned potential PET-MAD, 3 runs (216 atoms): 1,587 to 1,671 s each on 16 vCPUs (AMD EPYC).", "r²SCAN+rVV10 single points in our DFT code, with a search for lower electronic states, 2 runs (216 atoms): 296 to 686 s each on 16 vCPUs (AMD EPYC).", "r²SCAN relaxation of the unit cell in our DFT code, with starts or steps proposed by the learned potential PET-MAD, and its Berry phases (4 atoms): 23 s on 8 vCPUs (AMD EPYC).", "r²SCAN single points in our DFT code, with a search for lower electronic states, 2 runs (216 atoms): 309 to 470 s each on 16 vCPUs (AMD EPYC).", "PBEsol relaxation of the unit cell in our DFT code, with starts or steps proposed by the learned potential PET-MAD, and its Berry phases (4 atoms): 19 s on 8 vCPUs (AMD EPYC).", "PBEsol single points in our DFT code, with a search for lower electronic states, 2 runs (216 atoms): 269 to 524 s each on 16 vCPUs (AMD EPYC).", "LDA relaxation of the unit cell in our DFT code, with starts or steps proposed by the learned potential PET-MAD, and its Berry phases (4 atoms): 22 s on 8 vCPUs (AMD EPYC).", "LDA single points in our DFT code, with a search for lower electronic states, 2 runs (216 atoms): 228 to 402 s each on 16 vCPUs (AMD EPYC).", "HSE06 relaxation of the unit cell in our DFT code, with starts or steps proposed by the learned potential PET-MAD (4 atoms): 25 s on 8 vCPUs (AMD EPYC).", "HSE06 single points in our DFT code, with a search for lower electronic states, 2 runs (216 atoms): 111 to 210 s each on one H200."]}